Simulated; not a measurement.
{"formula": "LaMg3Ir2", "space_group": "C2/m", "property": "relaxed structure and formation energy", "method": {"name": "r²SCAN", "program": "our DFT code", "known_error": "On alloys and other crystals with few anions or none in our tests, it missed measured formation enthalpies by 0.05 eV per atom and volumes by 1.5% on average. Its competing phases and elements may have used any of our builds. Put on one zero, their energies agreed within 0.13 meV per atom in nine of ten, but about one magnetic run in fifty ended in another state."}, "notes": ["A learned potential took the relaxation's first steps, and DFT finished it. No distortion of lower symmetry was looked for, except any that an order of spins or orbitals brings, so the crystal may be unstable against one.", "The values with spin–orbit coupling rest on a further run, with no atom moved. All the others leave it out. In our tests on six compounds, our DFT code and VASP differed by 0.01 eV per atom on average in the coupling's effect on the formation energy.", "The hull is built from a list of measured and predicted phases of these elements, in the same method. Most of those were relaxed by a learned potential and then loosely by DFT, which in a few left the potential's cell as it was.", "In our tests the cohesive energies of 22 transition metals missed by 0.4 eV per atom on average, and a compound carries its elements' errors in proportion.", "The states at the Fermi level are averaged over about 0.1 eV.", "A label such as Mg1 counts that element's sites, in the structure's order.", "The formation energy is relative to double hcp La, hcp Mg and fcc Ir.", "Our list of phases has no other structure of this formula, so none was compared."], "structure": {"cell": {"a": 16.422, "b": 4.163, "c": 8.473, "beta": 120.64}, "sites": [["La", "4i", 0.1458, 0, 0.2196], ["Mg", "4i", 0.0415, 0, 0.7115], ["Mg", "4i", 0.3193, 0, 0.0907], ["Mg", "4i", 0.3912, 0, 0.4895], ["Ir", "4i", 0.2066, 0, 0.7222], ["Ir", "4i", 0.496, 0, 0.1436]], "relaxed_in": "r²SCAN", "before_relaxation": {"source": "a calculated one from the Alexandria database", "space_group": "C2/m", "cell": {"a": 16.489, "b": 4.169, "c": 8.584, "beta": 120.6}, "sites": [["La", "4i", 0.1435, 0, 0.2122], ["Mg", "4i", 0.0409, 0, 0.7086], ["Mg", "4i", 0.3193, 0, 0.0925], ["Mg", "4i", 0.3867, 0, 0.4921], ["Ir", "4i", 0.2084, 0, 0.7248], ["Ir", "4i", 0.4965, 0, 0.1444]]}}, "values": {"formation_energy_eV_per_atom": -0.456, "energy_above_hull_meV_per_atom": 62, "cohesive_energy_eV_per_atom": 4.34, "band_gap_eV": 0.0, "states_at_fermi_level_per_eV_per_atom": 0.37, "unenhanced_sommerfeld_coefficient_mJ_per_K2_per_mol_of_atoms": 0.88, "density_g_per_cm3": 7.95, "volume_Å3_per_atom": 20.77, "magnetic_order": "none", "formation_energy_with_spin_orbit_eV_per_atom": -0.433, "band_gap_with_spin_orbit_eV": 0.0, "states_at_fermi_level_with_spin_orbit_per_eV_per_atom": 0.39, "dimensions_of_bonding": 3, "is_polar": false, "nearest_neighbours_Å": {"Ir–Ir": 2.5, "Mg–Ir": 2.64, "La–Ir": 3.03}, "neighbours": {"La": "7 Ir (4 at 3.03 to 3.04 and 3 at 3.45 to 3.85 Å) and 8 Mg at 3.41 to 3.74 Å", "Mg1": "3 Ir (2 at 2.64 and 1 at 2.67 Å), 7 Mg at 2.91 to 3.22 Å and 1 La at 3.41 Å", "Mg2": "4 Ir (2 at 2.70 and 2 at 2.78 Å), 5 Mg (2 at 2.88, 2 at 2.91 and 1 at 2.96 Å) and 3 La (1 at 3.53 and 2 at 3.62 Å)", "Mg3": "3 Ir (2 at 2.68 and 1 at 2.69 Å), 6 Mg at 2.96 to 3.49 Å and 3 La (1 at 3.47 and 2 at 3.51 Å)", "Ir1": "6 Mg at 2.67 to 2.78 Å and 3 La (2 at 3.04 and 1 at 3.85 Å)", "Ir2": "1 Ir at 2.50 Å, 4 Mg (2 at 2.64, 1 at 2.69 and 1 at 2.70 Å) and 4 La (2 at 3.03 and 2 at 3.45 Å)"}, "lowest_mixture_of_other_formulas": [{"formula": "Mg3Ir", "space_group": "P6_3cm", "share_of_atoms": 0.5, "formation_energy_eV_per_atom": -0.35, "structure_is_from": "the Materials Project"}, {"formula": "LaMgIr", "space_group": "Pnma", "share_of_atoms": 0.375, "formation_energy_eV_per_atom": -0.655, "structure_is_from": "Alexandria"}, {"formula": "LaIr2", "space_group": "Fd-3m", "share_of_atoms": 0.125, "formation_energy_eV_per_atom": -0.781, "structure_is_from": "the Materials Project"}], "energy_above_that_mixture_meV_per_atom": 62}, "notes_on_the_results": {"notes": ["No lower state came from starting with parallel or opposed spins."]}, "run_times": {"relaxation_and_ground_state": ["The learned potential PET-MAD, first guess at the structure, which DFT may not use (12 atoms): 15 s on 4 vCPUs (AMD EPYC).", "Our DFT code, r²SCAN single point, 4 runs (12 atoms): from 14 s (144 k-points, light settings) to 35 s (48 k-points, spin-polarised) on 4 vCPUs (Intel Xeon), summing to 83 s.", "Our DFT code, r²SCAN single point, 10 runs: from 5 s (12 atoms, 135 k-points, spin-polarised, light settings) to 57 s (24 atoms, 96 k-points, spin-polarised, light settings) on 16 vCPUs, summing to 3.6 min.", "Our DFT code, r²SCAN relaxation (12 atoms, 200 k-points, 6 steps): 21 s on 16 vCPUs (Intel Xeon).", "Our DFT code, r²SCAN single point with band energies (12 atoms, 200 k-points, bands at 277 k-points): 11 s on 16 vCPUs (AMD EPYC).", "Our DFT code, r²SCAN single point with density of states (12 atoms, 80 k-points, 640-point k-mesh for the density of states): 25 s on 16 vCPUs (Intel Xeon).", "Our DFT code, r²SCAN+SOC single point with density of states (12 atoms, 80 k-points, 640-point k-mesh for the density of states): 24 s on 16 vCPUs (AMD EPYC).", "Together these used 86 vCPU-minutes."]}}